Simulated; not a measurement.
{"formula": "Ce5Th3N8", "space_group": "R-3m", "property": "magnetic ground state among collinear orders", "method": {"name": "r²SCAN", "program": "dft", "known_error": "On compounds of Ce, Yb and the actinides in our tests, it told rightly whether a magnet has a net moment or is an antiferromagnet in 29 of 41, and gave moments to 30 of 43 that have no magnetic order. Its competing phases and elements may have used any of our builds. Put on one zero, their energies agreed within 0.13 meV per atom in nine of ten, but about one magnetic run in fifty ended in another state."}, "notes": ["The moments are spins alone, and a site's is that within a sphere whose radius is about 0.4 of its atom's shortest bond.", "A label such as Ce1 counts that element's sites, in the structure's order.", "The values with spin–orbit coupling rest on a further run, with no atom moved and the spins started along c. All the others leave it out. A small change in Ce's spin doesn't show that the coupling matters little.", "The polarisation is averaged over about 0.1 eV.", "r²SCAN leaves the 4f electron of trivalent Ce at the Fermi level, which can make an insulator a metal. A partly filled 4f shell has several states in r²SCAN, and a calculation can end in one that is up to 0.1 eV per atom above the lowest.", "r²SCAN can give a metal moments that are too large, or that the real one lacks, and can choose the wrong order.", "The moment on Ce is the spin alone, without the orbital moment, which opposes the spin and is usually larger."], "caution": "Some of these results are doubtful; see the notes after them.", "structure": {"cell": {"a": 7.273, "c": 17.75}, "sites": [["Ce", "3a", 0, 0, 0], ["Ce", "3b", 0, 0, 0.5], ["Ce", "9d", 0.5, 0, 0.5], ["Th", "9e", 0.5, 0, 0], ["N", "6c", 0, 0, 0.2528], ["N", "18h", 0.1686, 0.8314, 0.0814]], "relaxed_in": "r²SCAN", "starting_structure": "a calculated one from the Alexandria database"}, "values": {"magnetic_order": "ferromagnetic", "kind_of_order_is_decided_in_this_method": false, "net_moment_μB_per_formula_unit": 4.23, "magnetisation_T": 0.18, "site_moments_μB": {"Ce1": 0.66, "Ce2": 0.66, "Ce3": 0.73, "N2": -0.03}, "spin_polarisation_at_fermi_level_percent": 52, "with_spin_orbit": {"sizes_of_spin_moments_μB": {"Ce": 0.73}, "net_spin_moment_μB_per_formula_unit": 4.84}, "without_it_on_the_same_k_points": {"sizes_of_spin_moments_μB": {"Ce": 0.75}, "net_spin_moment_μB_per_formula_unit": 4.9}, "list_of_orders": [{"order": "spins opposed in half of the Ce1–Ce3 pairs at 3.63 Å, all of the Ce2–Ce3 pairs at 3.64 Å and half of the Ce1–Ce2 pairs at 5.14 Å", "energy_meV_per_magnetic_atom": -2.1}, {"order": "spins opposed in 1/3 of the Ce1–Ce3 pairs at 3.63 Å, 1/3 of the Ce2–Ce3 pairs at 3.64 Å and none of the Ce1–Ce2 pairs at 5.14 Å", "energy_meV_per_magnetic_atom": -0.2}, {"order": "parallel spins", "energy_meV_per_magnetic_atom": 0}, {"order": "spins opposed in none of the Ce1–Ce3 pairs at 3.63 Å, all of the Ce2–Ce3 pairs at 3.64 Å and all of the Ce1–Ce2 pairs at 5.14 Å", "energy_meV_per_magnetic_atom": 5.1}]}, "ground_state": {"method": "r²SCAN", "program": "dft", "energy_above_hull_meV_per_atom": 2}, "notes_on_the_results": {"notes": ["By their coarse meshes of k-points, the list's energies can be several meV off.", "The magnetic order is undecided, since the lowest states are too close to rank with confidence. One of them has a net moment of 2.4 μB per formula unit, and the values are for another. The pairs that N bridges at over 140° are Ce–N–Ce at 5.14 Å (178°).", "This is the lowest state found from 15 collinear starts. The list's distances and energies, per Ce, are from rougher runs with fewer k-points, on the structure relaxed from parallel spins. With the full k-points, and relaxed only where that promised a gain, the best other state (spins opposed in 1/3 of the Ce1–Ce3 pairs at 3.63 Å, 1/3 of Ce2–Ce3 at 3.64 Å and none of Ce1–Ce2 at 5.14 Å) lies 0.9 meV per Ce higher. The list leaves out further states, from +0.2 up."]}}